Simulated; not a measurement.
{"formula": "Sr7CaTi8O24", "space_group": "Pm-3m", "property": "electric field gradients and quadrupole couplings", "method": {"name": "r²SCAN", "program": "dft", "known_error": "In our tests on 74 crystals, 83 quadrupole couplings of various elements lay typically 10% from the measured ones, and within 25% four times in five, though small ones can be far off."}, "notes": ["The gradients are for atoms at rest. Vzz is the tensor's principal value of largest size. A coupling is the size of eQVzz/h, for the isotope's tabulated quadrupole moment Q (Stone, IAEA, INDC(NDS)-0833, 2021). A site's number counts its element's sites in the structure's order.", "The remaining notes are on the crystal's structure and ground state.", "The gap in r²SCAN is typically 20 to 30% too narrow, by our tests."], "structure": {"cell": {"a": 7.8}, "sites": [["Sr", "1a", 0, 0, 0], ["Sr", "3c", 0, 0.5, 0.5], ["Sr", "3d", 0.5, 0, 0], ["Ca", "1b", 0.5, 0.5, 0.5], ["Ti", "8g", 0.2508, 0.2508, 0.2508], ["O", "12i", 0, 0.2508, 0.2508], ["O", "12j", 0.5, 0.2519, 0.2519]], "relaxed_in": "r²SCAN", "starting_structure": "a calculated one from the Materials Project"}, "values": {"sites": {"Sr1": {"Vzz_1e21_V_per_m2": 0.0}, "Sr2": {"Vzz_1e21_V_per_m2": -0.142, "asymmetry": 0.0, "isotope": "87Sr", "quadrupole_coupling_size_MHz": 1.05, "highest_NQR_line_MHz": 0.175}, "Sr3": {"Vzz_1e21_V_per_m2": -0.45, "asymmetry": 0.0, "isotope": "87Sr", "quadrupole_coupling_size_MHz": 3.32, "highest_NQR_line_MHz": 0.554}, "Ca": {"Vzz_1e21_V_per_m2": 0.0}, "Ti": {"Vzz_1e21_V_per_m2": -0.137, "asymmetry": 0.0, "Vzz_axis": "along ⟨111⟩", "isotope": "49Ti", "quadrupole_coupling_size_MHz": 0.815, "highest_NQR_line_MHz": 0.175}, "O1": {"Vzz_1e21_V_per_m2": 1.53, "asymmetry": 0.04, "isotope": "17O", "quadrupole_coupling_size_MHz": 0.95, "highest_NQR_line_MHz": 0.285}, "O2": {"Vzz_1e21_V_per_m2": 1.4, "asymmetry": 0.38, "isotope": "17O", "quadrupole_coupling_size_MHz": 0.869, "highest_NQR_line_MHz": 0.254}}}, "ground_state": {"method": "r²SCAN", "program": "dft", "energy_above_hull_meV_per_atom": 9, "magnetic_order": "none"}, "notes_on_the_results": {"notes": ["Among the atoms of Ti, Vzz lies along 4 different directions."]}, "run_times": {"this_property": ["r²SCAN single point with electric field gradients (40 atoms, 5×5×5 k-mesh): 11 s on 16 vCPUs (AMD EPYC)."]}}